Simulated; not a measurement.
{"material": "amorphous Sb₅₁S₄₉", "family": "infrared chalcogenide glasses", "design": {"base": "Sb", "second": "S", "second_percent": 49, "third": null, "third_percent": 0, "fourth": null, "fourth_percent": 0}, "nominal_atomic_percent": {"S": 49.0, "Sb": 51.0}, "method": "One cell of this glass, which learned potentials quenched from the melt and DFT then relaxed. One cell's values scatter about the glass's. The melts were cooled under a load, which was chosen to bring six trial glasses near their measured densities. So fast a quench leaves more disorder than a real glass has, and the composition may really crystallise or unmix. VASP then calculated the cells in r²SCAN+rVV10 at one k-point, without spin. A cell counts as relaxed if no force is over 0.15 eV/Å. A learned potential proposes how the ions follow a strain or a field, and directions in which it slides are pinned. That can leave one cell's modulus a fifth too high. The moduli are Voigt's averages, an upper bound. Neighbours are counted within 0.4 Å of the sum of their covalent radii but not across four-membered rings, and their means are over the atoms. The mean bond length averages each kind of bond's median. The formation energy is from the elements' crystals and molecules, whose runs had their own cutoff and k-meshes, with no correction. The electrons' responses are plain r²SCAN's. The spectrum is of independent electrons on a finer mesh, with the empty bands raised by HSE06's shift. Tauc's line is fitted where α is 100,000 to 400,000 per cm. The index is at 1550 nm, from that spectrum alone. The index leaves out the defects' absorption, below the Tauc gap or under 0.25 eV in r²SCAN. A nearly gapless cell's index can be a fifth from the others'.", "check_against_measurements": {"summary": "Against measurements on chalcogenide films and glasses, this method's mean error, and its root-mean-square error in a change, were: density 3% low and 4% (32 cases, and 1 with no value); Young's modulus 14% low and 20% (32 cases); index 7% high and 11% (18 cases); dielectric constant κ 4% high and 24% (8 cases, and 2 with no value); Tauc gap 22% low and 29% (27 cases). Over amorphous materials of all sorts, they were 1% high and 2% for 50 bond lengths, and 1% high and 13% for 53 coordination numbers. Between like materials the Tauc gap did no better than predicting no change. There were too few cases to judge dielectric constant κ. No formation energy or thermal conductivity was compared.", "properties": {"density": {"bar": "met", "least_change_taken_as_resolved": "10%"}, "Young's modulus": {"bar": "missed, with an error in a change of 20%, against a bar of 13% and 44% for predicting no change", "least_change_taken_as_resolved": "22%"}, "refractive index": {"bar": "missed, with an error in a change of 11%, against a bar of 3.5% and 22% for predicting no change", "least_change_taken_as_resolved": "13%"}, "mean bond length": {"bar": "missed, with an error in a change of 2.7% among films, against a bar of 2% and 22% for predicting no change", "least_change_taken_as_resolved": "4%"}, "mean coordination number": {"bar": "missed, with an error in a change of 13% (15% among films), against a bar of 10% and 69% for predicting no change", "least_change_taken_as_resolved": "17%"}}, "failed": {"Tauc gap, between like materials": "an error in a change of 29%, against a bar of 9% and 24% for predicting no change"}}, "atoms_in_the_cell": {"S": 50, "Sb": 52}, "density_g_per_cm3": 4.571, "youngs_modulus_gpa": 23.226, "mean_coordination": 2.608, "mean_bond_length_angstrom": 2.595, "formation_energy_ev_per_atom": -0.12, "bulk_modulus_gpa": 15.898, "shear_modulus_gpa": 9.242, "failures": [], "structure_from_the_learned_potential": {"cubic_cell_side_angstrom": 14.17, "positions_angstrom": {"S": [[6.484, 13.045, 1.638], [7.375, 12.646, 5.266], [2.216, 8.152, 10.107], [2.686, 9.962, 4.946], [13.123, 3.991, 13.835], [0.722, 3.258, 10.704], [13.312, 6.973, 9.6], [8.961, 6.755, 2.042], [10.202, 13.609, 1.32], [2.078, 4.06, 5.871], [11.428, 4.323, 10.687], [13.188, 0.636, 2.405], [2.103, 6.958, 2.873], [10.72, 13.759, 11.147], [7.883, 4.421, 10.169], [7.294, 6.73, 12.599], [6.449, 11.888, 8.815], [2.527, 13.864, 0.689], [7.403, 6.616, 5.174], [4.097, 9.911, 1.652], [7.537, 8.104, 9.251], [5.591, 5.952, 2.057], [10.285, 5.413, 7.624], [9.577, 14.034, 7.496], [9.606, 10.958, 9.792], [5.42, 0.368, 12.79], [9.95, 1.108, 4.256], [12.593, 10.847, 1.204], [7.33, 0.956, 10.088], [3.813, 0.689, 6.231], [7.991, 2.158, 1.275], [3.815, 0.567, 9.632], [9.851, 10.316, 3.736], [13.374, 9.066, 4.582], [9.953, 9.134, 0.064], [9.591, 2.153, 12.534], [4.805, 8.326, 7.381], [3.144, 2.94, 13.233], [2.041, 2.495, 2.622], [10.485, 4.593, 4.292], [12.469, 1.481, 8.875], [13.773, 0.079, 6.029], [10.837, 8.767, 7.671], [4.919, 3.677, 7.885], [13.749, 13.043, 12.928], [2.854, 11.725, 11.731], [7.911, 2.907, 6.452], [0.786, 13.172, 9.327], [6.73, 10.313, 12.191], [0.135, 9.393, 12.317]], "Sb": [[11.252, 7.349, 13.14], [2.529, 7.666, 6.582], [2.616, 5.931, 8.956], [12.774, 2.56, 11.783], [8.117, 14.066, 0.06], [3.553, 7.384, 13.131], [10.861, 7.011, 9.578], [11.106, 12.246, 4.656], [13.811, 7.892, 0.212], [6.647, 0.234, 3.685], [2.746, 5.053, 0.523], [5.043, 11.381, 5.39], [6.042, 7.838, 0.36], [0.554, 1.17, 7.932], [4.751, 8.753, 9.837], [5.272, 2.059, 10.928], [0.39, 3.335, 4.216], [11.473, 11.915, 12.757], [4.357, 1.409, 0.567], [10.668, 1.725, 2.008], [4.896, 6.056, 10.926], [5.142, 7.185, 4.206], [7.733, 12.255, 10.931], [7.093, 14.084, 7.702], [0.926, 9.436, 8.359], [8.295, 3.923, 13.636], [6.054, 9.794, 3.182], [13.986, 5.954, 2.96], [0.742, 1.43, 0.74], [7.995, 4.996, 3.405], [7.229, 4.895, 7.787], [1.866, 9.47, 2.683], [13.467, 12.326, 2.951], [4.335, 3.012, 5.589], [14.113, 4.756, 8.858], [10.604, 6.922, 5.684], [8.52, 9.89, 7.858], [0.593, 5.634, 12.891], [10.371, 2.799, 6.022], [11.527, 13.321, 8.897], [13.054, 10.787, 6.336], [11.245, 8.993, 2.25], [2.158, 14.049, 11.321], [13.509, 6.827, 5.679], [1.26, 12.252, 5.579], [12.347, 10.007, 10.793], [8.46, 8.685, 11.621], [3.845, 13.655, 4.021], [9.57, 2.663, 10.073], [1.231, 11.305, 13.551], [2.613, 11.787, 8.136], [10.579, 5.229, 0.852]]}}, "structure_relaxed_by_dft": {"cubic_cell_side_angstrom": 14.231, "positions_angstrom": {"S": [[6.621, 13.051, 1.664], [7.219, 12.573, 5.336], [2.261, 8.181, 10.094], [2.45, 10.137, 4.937], [13.276, 3.686, 14.005], [0.855, 2.593, 10.894], [13.454, 7.218, 9.477], [8.939, 6.621, 1.87], [10.393, 13.675, 1.317], [2.292, 4.136, 6.043], [11.714, 4.348, 10.948], [13.41, 0.585, 2.609], [1.988, 6.901, 2.991], [10.633, 13.793, 11.023], [8.064, 4.601, 10.24], [7.11, 6.781, 12.582], [6.283, 12.098, 8.783], [2.657, 13.834, 0.784], [7.676, 6.787, 5.117], [4.187, 9.702, 1.816], [7.478, 8.118, 9.282], [5.529, 6.053, 2.104], [10.32, 5.455, 7.742], [9.607, 14.082, 7.347], [9.435, 11.098, 9.742], [5.496, 0.291, 12.825], [10.104, 1.155, 4.233], [12.466, 10.779, 1.038], [7.46, 1.005, 9.997], [3.986, 0.718, 6.284], [7.961, 2.168, 1.231], [3.81, 0.63, 9.738], [9.784, 10.381, 3.641], [13.459, 9.506, 4.079], [9.959, 8.993, 14.164], [9.546, 2.124, 12.501], [4.865, 8.301, 7.404], [3.379, 2.957, 13.363], [2.223, 2.542, 2.809], [10.643, 4.643, 4.229], [12.399, 1.595, 8.996], [13.604, 0.169, 6.417], [10.712, 9.006, 7.572], [5.167, 3.704, 7.998], [13.788, 13.1, 13.033], [2.805, 11.688, 11.657], [8.076, 3.021, 6.423], [0.784, 13.389, 9.55], [6.627, 10.377, 12.173], [14.117, 9.418, 12.191]], "Sb": [[11.315, 7.191, 13.173], [2.564, 7.69, 6.603], [2.45, 5.9, 8.927], [12.864, 2.322, 11.857], [8.257, 14.178, 0.131], [3.454, 7.388, 13.267], [11.215, 8.065, 9.928], [11.07, 12.245, 4.572], [13.848, 7.555, 0.333], [6.618, 0.122, 3.747], [2.732, 4.992, 0.537], [4.765, 11.385, 5.491], [5.877, 7.97, 0.496], [0.545, 1.397, 8.365], [4.761, 8.787, 9.839], [5.415, 2.029, 10.964], [0.546, 3.393, 4.443], [11.537, 12.066, 12.544], [4.505, 1.31, 0.611], [11.14, 1.638, 2.069], [5.005, 6.176, 11.146], [5.228, 6.971, 4.413], [7.597, 12.4, 10.885], [7.076, 14.23, 7.649], [1.032, 9.572, 8.316], [8.09, 3.79, 13.524], [5.962, 9.691, 3.521], [13.916, 5.922, 3.101], [0.898, 1.418, 0.971], [8.199, 4.968, 3.518], [7.613, 5.075, 7.785], [1.766, 9.396, 2.709], [13.487, 11.888, 2.954], [4.549, 3.086, 5.748], [13.882, 5.04, 8.416], [10.814, 6.886, 5.831], [8.347, 9.943, 7.858], [0.527, 5.385, 12.947], [10.513, 2.865, 6.027], [11.576, 13.498, 8.708], [13.044, 10.702, 6.21], [11.203, 8.98, 2.185], [2.247, 14.163, 11.527], [13.737, 6.654, 5.967], [0.962, 12.638, 5.683], [12.773, 10.522, 10.382], [8.345, 8.746, 11.624], [3.759, 13.762, 4.091], [9.799, 2.91, 10.14], [1.139, 11.164, 13.399], [2.544, 12.086, 8.121], [10.389, 5.033, 0.629]]}}, "run_times": ["melt and quench on a learned NEP in LAMMPS, and an anneal on PET-MAD-S 1.6, 6 runs (98 to 102 atoms): 1,116 to 1,176 s each on 4 vCPUs (AMD EPYC).", "r²SCAN+rVV10 relaxation in VASP, 6 runs (98 to 102 atoms): 491 to 2,102 s each on 16 vCPUs (AMD EPYC, Intel Xeon).", "r²SCAN response to a field in VASP, 2 runs (98 to 102 atoms): 1,915 to 2,545 s each on 16 vCPUs (AMD EPYC).", "r²SCAN+rVV10 force constants in VASP, 2 runs (98 to 102 atoms): 642 to 968 s each on 16 vCPUs (AMD EPYC).", "r²SCAN+rVV10 elastic constants in VASP, 6 runs (98 to 102 atoms): 808 to 1,222 s each on 16 vCPUs (AMD EPYC).", "HSE06 levels in VASP, 4 runs (98 to 102 atoms): 150 to 200 s each on 16 vCPUs (AMD EPYC, Intel Xeon).", "r²SCAN optical spectrum in VASP, 4 runs (98 to 102 atoms): 401 to 759 s each on 16 vCPUs (AMD EPYC, Intel Xeon).", "r²SCAN response to a field in VASP, with no result, 2 runs: 6,094 to 6,152 s each on 16 vCPUs (AMD EPYC)."]}